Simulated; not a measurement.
{"formula": "CrFe5", "space_group": "C2/m", "property": "magnetic moments under pressure", "method": {"name": "r²SCAN, from cells of slightly less and more volume with the shape and atoms relaxed, at 0 K", "program": "dft", "known_error": "In our tests of r²SCAN on three strongly magnetic metals, the net moment's fall with pressure was within 12% of the measured one in two of them, but three times too small in YFe₂, and in 29 crystals whose d ln m/d ln V was 1 or more, another meta-GGA found no magnetic order in half, and typically differed by a factor of two in the rest."}, "notes": ["The remaining notes are on the crystal's structure and ground state.", "r²SCAN puts the magnetic metals Cr, Fe and Co too low in energy beside many of their compounds, so one that has been made can seem unstable, most of all where that element is among its competing phases.", "r²SCAN can give a metal moments that are too large, or that the real one lacks, and can choose the wrong order."], "structure": {"cell": {"a": 9.052, "b": 2.899, "c": 5.717, "beta": 108.61}, "sites": [["Cr", "2a", 0, 0, 0], ["Fe", "2c", 0, 0, 0.5], ["Fe", "4i", 0.3311, 0, 0.1689], ["Fe", "4i", 0.3335, 0, 0.6628]], "relaxed_in": "r²SCAN", "starting_structure": "a calculated one from the Alexandria database"}, "values": {"log_moment_slope_with_log_volume": 0.94, "hydrostatic_bulk_modulus_GPa": 152}, "ground_state": {"method": "r²SCAN", "program": "dft", "energy_above_hull_meV_per_atom": 51, "magnetic_order": "ferrimagnetic"}, "notes_on_the_results": {"notes": ["With 2% less and more volume (steps of 0.02 in ln V), and the shape and atoms relaxed, in the same magnetic order, the pressure changes by +3.19 and −2.90 GPa, which is a bulk modulus of 152 GPa. Each 1% of volume changes a by 0.35%, b by 0.33% and c by 0.33%, and the angles too.", "The integral of the spin density's size, which is 2.82 μB per atom, changes by −1.90% when squeezed and by +1.84% when stretched, so d ln m/d ln V is 0.94. The net moment changes by −0.045 and +0.040 μB per formula unit.", "The remaining notes are on the crystal's structure and ground state.", "The crystal's relaxation began in space group Cm with 6 atoms in the primitive cell, and ended within 0.03 Å of the higher symmetry of space group C2/m."]}, "run_times": {"this_property": ["r²SCAN relaxation in a fixed cell, 7 runs (6 atoms, 1,152 k-points, spin-polarised): from 34 s to 51 s (both of those: 3 steps) on 16 vCPUs (Intel Xeon), summing to 4.9 min."]}}